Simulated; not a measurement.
{"material": "amorphous Si₄₆Li₂₅Al₂₁B₈ oxide", "family": "silicate glasses and oxynitrides", "design": {"base": "Si", "second": "Al", "second_percent": 21, "third": "Li", "third_percent": 25, "fourth": "B", "fourth_percent": 8, "nitrogen": 0}, "nominal_atomic_percent": {"Al": 8.47, "B": 3.23, "Li": 10.08, "O": 59.68, "Si": 18.55}, "method": "One cell of this glass, which learned potentials quenched from the melt and DFT then relaxed. One cell's values scatter about the glass's. Springs kept the hot anions from pairing. So fast a quench leaves more disorder than a real glass has, and the composition may really crystallise or unmix. VASP then calculated the cells in r²SCAN+rVV10 at one k-point, without spin. A cell counts as relaxed if no force is over 0.15 eV/Å. A learned potential proposes how the ions follow a strain or a field, and directions in which it slides are pinned. That can leave one cell's modulus a fifth too high. The moduli are Voigt's averages, an upper bound. Neighbours are counted within 1.32 times the cation's usual distance to its three nearest anions, and their means are over the cations. The mean bond length averages each kind of bond's median. The formation energy is from the elements' crystals and molecules, whose runs had their own cutoff and k-meshes, with no correction. The electrons' responses are plain r²SCAN's. The spectrum is of independent electrons on a finer mesh, with the empty bands raised by HSE06's shift. Tauc's line is fitted where α is 30,000 to 200,000 per cm, and no gap is given where it ends well below the cells' lowest transitions. The index is at 633 nm, from ε∞ in a finite field, with that spectrum's dispersion.", "check_against_measurements": {"summary": "Against measurements on dense films and bulk glasses of oxides and oxynitrides, this method's mean error, and its root-mean-square error in a change, were: density 1% low and 5% (45 cases); Young's modulus 18% low and 21% (29 cases); index 1% high and 3% (34 cases); dielectric constant κ 3% low and 37% (76 cases); Tauc gap 13% low and 23% (31 cases, and 1 with no value). Over amorphous materials of all sorts, they were 1% high and 2% for 50 bond lengths, and 1% high and 13% for 53 coordination numbers. No formation energy or thermal conductivity was compared.", "properties": {"density": {"bar": "met", "least_change_taken_as_resolved": "12%"}, "Young's modulus": {"bar": "missed, with an error in a change of 21% (23% among films), against a bar of 11% and 64% for predicting no change", "least_change_taken_as_resolved": "26%"}, "refractive index": {"bar": "missed, with an error in a change of 4.1% among films, against a bar of 3.5% and 19% for predicting no change", "least_change_taken_as_resolved": "7%"}, "dielectric constant κ": {"bar": "missed, with an error in a change of 37% (45% among films), against a bar of 15% and 90% for predicting no change", "least_change_taken_as_resolved": "57%"}, "Tauc gap": {"bar": "missed, with an error in a change of 23%, against a bar of 9% and 39% for predicting no change", "least_change_taken_as_resolved": "26%"}, "mean bond length": {"bar": "missed, with an error in a change of 2.7% among films, against a bar of 2% and 22% for predicting no change", "least_change_taken_as_resolved": "4%"}, "mean coordination number": {"bar": "missed, with an error in a change of 13% (15% among films), against a bar of 10% and 69% for predicting no change", "least_change_taken_as_resolved": "17%"}}}, "atoms_in_the_cell": {"Al": 8, "B": 3, "Li": 11, "O": 60, "Si": 19}, "density_g_per_cm3": 2.323, "youngs_modulus_gpa": 58.794, "mean_coordination": 3.78, "mean_bond_length_angstrom": 1.73, "formation_energy_ev_per_atom": -2.881, "static_dielectric_constant": 5.41, "refractive_index": 1.516, "tauc_gap_ev": 6.758, "bulk_modulus_gpa": 33.405, "shear_modulus_gpa": 24.362, "electronic_dielectric_constant": 2.27, "hse06_gap_between_levels_at_gamma_ev": 6.121, "failures": [], "structure_from_the_learned_potential": {"cubic_cell_side_angstrom": 10.913, "positions_angstrom": {"Al": [[3.014, 2.114, 4.634], [9.387, 0.965, 1.267], [1.133, 10.805, 9.414], [0.145, 7.081, 1.992], [9.801, 3.126, 5.51], [9.212, 8.648, 5.427], [6.258, 9.754, 4.576], [0.752, 2.88, 0.238]], "B": [[2.917, 7.328, 8.816], [10.436, 0.975, 7.192], [5.323, 3.594, 6.888]], "Li": [[3.021, 3.996, 8.912], [5.147, 6.487, 0.696], [3.58, 9.69, 7.487], [2.797, 6.739, 2.34], [10.14, 4.014, 2.423], [1.458, 10.58, 1.616], [5.776, 2.454, 9.515], [7.534, 7.548, 2.76], [8.436, 6.602, 0.241], [4.202, 3.901, 2.345], [4.254, 9.14, 10.154]], "O": [[10.699, 9.382, 4.914], [3.843, 1.125, 5.859], [9.911, 9.025, 9.385], [10.835, 0.669, 2.193], [2.492, 8.784, 5.254], [1.837, 5.128, 6.973], [5.575, 1.163, 1.275], [1.413, 1.582, 10.146], [10.781, 2.129, 6.593], [3.628, 5.314, 1.186], [4.74, 8.358, 0.846], [2.912, 3.865, 4.871], [8.021, 1.538, 2.131], [6.331, 0.644, 6.961], [3.03, 6.213, 9.685], [8.209, 2.874, 6.196], [1.561, 1.374, 4.099], [6.938, 6.2, 1.46], [9.099, 4.983, 10.067], [9.905, 2.399, 0.115], [6.209, 3.622, 2.158], [2.956, 10.76, 9.361], [9.889, 4.897, 5.342], [4.054, 7.76, 3.321], [9.918, 7.981, 0.981], [1.634, 4.225, 10.493], [10.532, 5.954, 8.1], [10.206, 5.835, 2.859], [6.346, 8.966, 3.011], [0.605, 7.066, 5.735], [4.245, 4.399, 7.116], [10.13, 2.661, 3.85], [9.127, 0.456, 7.043], [3.972, 2.414, 9.705], [3.087, 0.831, 0.901], [7.145, 2.678, 10.817], [8.737, 7.33, 4.385], [7.764, 9.761, 5.559], [5.548, 2.951, 5.708], [8.582, 2.885, 8.897], [9.28, 8.104, 7.043], [8.075, 5.098, 7.588], [3.872, 8.217, 8.652], [4.108, 10.275, 2.669], [0.914, 3.019, 1.972], [8.584, 4.118, 1.274], [7.536, 9.645, 8.245], [0.37, 0.221, 7.945], [3.667, 6.398, 5.471], [5.998, 0.548, 4.415], [1.718, 7.487, 8.101], [0.723, 9.902, 10.893], [5.073, 8.82, 5.51], [8.253, 7.146, 9.195], [6.204, 3.394, 7.925], [3.939, 2.078, 3.102], [1.137, 7.893, 3.202], [7.871, 5.028, 3.65], [1.391, 6.525, 0.931], [9.037, 10.42, 0.454]], "Si": [[10.109, 9.309, 0.05], [0.989, 8.34, 4.76], [3.057, 1.252, 10.213], [0.441, 1.914, 3.117], [8.646, 3.421, 10.524], [8.713, 8.538, 8.448], [5.445, 1.304, 5.708], [3.857, 7.935, 4.952], [4.214, 0.875, 2.093], [4.855, 8.842, 2.333], [0.873, 6.435, 7.208], [3.137, 4.95, 6.01], [7.837, 3.483, 7.598], [7.376, 4.808, 2.126], [2.407, 5.546, 0.15], [9.238, 5.783, 4.187], [7.705, 10.682, 6.987], [9.038, 5.795, 8.65], [6.771, 2.228, 1.454]]}}, "structure_relaxed_by_dft": {"cubic_cell_side_angstrom": 10.913, "positions_angstrom": {"Al": [[3.014, 2.114, 4.64], [9.388, 0.962, 1.268], [1.132, 10.806, 9.411], [0.143, 7.086, 1.991], [9.801, 3.125, 5.503], [9.213, 8.655, 5.42], [6.266, 9.757, 4.575], [0.749, 2.879, 0.234]], "B": [[2.922, 7.33, 8.812], [10.453, 0.972, 7.183], [5.331, 3.593, 6.887]], "Li": [[3.025, 4.031, 8.886], [5.141, 6.481, 0.686], [3.55, 9.728, 7.503], [2.778, 6.755, 2.345], [10.158, 4.011, 2.421], [1.477, 10.575, 1.617], [5.775, 2.453, 9.518], [7.523, 7.544, 2.77], [8.435, 6.617, 0.246], [4.191, 3.915, 2.377], [4.225, 9.16, 10.156]], "O": [[10.704, 9.386, 4.914], [3.854, 1.135, 5.866], [9.91, 9.015, 9.381], [10.835, 0.661, 2.193], [2.497, 8.783, 5.264], [1.841, 5.126, 6.986], [5.572, 1.151, 1.278], [1.403, 1.577, 10.146], [10.784, 2.134, 6.582], [3.612, 5.311, 1.192], [4.719, 8.355, 0.847], [2.909, 3.866, 4.873], [8.022, 1.529, 2.137], [6.345, 0.653, 6.952], [3.032, 6.209, 9.68], [8.214, 2.867, 6.194], [1.568, 1.364, 4.101], [6.934, 6.199, 1.462], [9.092, 4.978, 10.07], [9.906, 2.392, 0.124], [6.205, 3.617, 2.156], [2.958, 10.763, 9.36], [9.889, 4.895, 5.344], [4.055, 7.755, 3.329], [9.911, 7.984, 0.988], [1.62, 4.229, 10.488], [10.528, 5.947, 8.1], [10.208, 5.837, 2.856], [6.34, 8.974, 3.006], [0.609, 7.064, 5.738], [4.246, 4.391, 7.121], [10.136, 2.659, 3.848], [9.138, 0.45, 7.053], [3.963, 2.432, 9.702], [3.082, 0.845, 0.901], [7.146, 2.671, 10.82], [8.74, 7.334, 4.383], [7.771, 9.765, 5.555], [5.56, 2.958, 5.701], [8.592, 2.875, 8.902], [9.281, 8.105, 7.034], [8.067, 5.09, 7.593], [3.878, 8.218, 8.638], [4.088, 10.272, 2.669], [0.924, 3.007, 1.969], [8.585, 4.112, 1.277], [7.533, 9.645, 8.242], [0.394, 0.213, 7.929], [3.673, 6.4, 5.491], [6.001, 0.551, 4.403], [1.711, 7.486, 8.11], [0.727, 9.894, 10.889], [5.087, 8.82, 5.508], [8.249, 7.143, 9.191], [6.21, 3.382, 7.927], [3.937, 2.077, 3.109], [1.142, 7.882, 3.205], [7.872, 5.026, 3.652], [1.379, 6.539, 0.915], [9.038, 10.426, 0.439]], "Si": [[10.107, 9.306, 0.046], [0.995, 8.339, 4.765], [3.052, 1.263, 10.21], [0.448, 1.905, 3.119], [8.648, 3.416, 10.529], [8.708, 8.533, 8.441], [5.458, 1.312, 5.7], [3.864, 7.933, 4.962], [4.207, 0.876, 2.096], [4.845, 8.842, 2.337], [0.871, 6.432, 7.213], [3.138, 4.95, 6.017], [7.844, 3.471, 7.602], [7.375, 4.803, 2.127], [2.398, 5.55, 0.144], [9.24, 5.783, 4.188], [7.715, 10.682, 6.984], [9.034, 5.79, 8.652], [6.769, 2.218, 1.459]]}}, "run_times": ["melt and quench on the learned potential PET-MAD-S 1.6 (with VASP's single points, to correct its pressure), 6 runs (99 to 102 atoms): 3,726 to 8,133 s each on 4 vCPUs (AMD EPYC, Intel Xeon).", "r²SCAN+rVV10 relaxation in VASP, 6 runs (99 to 102 atoms): 188 to 736 s each on 16 vCPUs (AMD EPYC, Intel Xeon).", "r²SCAN response to a field in VASP, 4 runs (99 to 102 atoms): 677 to 1,255 s each on 16 vCPUs (AMD EPYC, Intel Xeon).", "r²SCAN+rVV10 force constants in VASP, 4 runs (99 to 102 atoms): 472 to 837 s each on 16 vCPUs (AMD EPYC, Intel Xeon).", "r²SCAN+rVV10 elastic constants in VASP, 6 runs (99 to 102 atoms): 693 to 1,014 s each on 16 vCPUs (AMD EPYC, Intel Xeon).", "HSE06 levels in VASP, 4 runs (99 to 102 atoms): 113 to 251 s each on 16 vCPUs (AMD EPYC, Intel Xeon).", "r²SCAN optical spectrum in VASP, 4 runs (99 to 102 atoms): 373 to 736 s each on 16 vCPUs (AMD EPYC, Intel Xeon).", "r²SCAN response to a field in VASP (again, by damped steps, as the Born charges had missed their sum rule) (102 atoms): 2,191 s on 16 vCPUs (AMD EPYC)."]}